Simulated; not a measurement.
{"formula": "Sr8N4S", "space_group": "F-43m", "property": "surface energy and band edges", "of": {"face": "(1 0 0)", "termination": "2 Sr, with 2 N at 0.23 Å beneath it as cut"}, "method": {"name": "r²SCAN+rVV10 on a slab, with HSE06 for the band edges that are marked so", "program": "dft", "known_error": "In our tests on ten faces, ionisation energies were on average 0.4 eV off in HSE06 and 0.8 in r²SCAN, and up to 1.1 and 1.7 too low (MgO), and seven faces' affinities 0.3 and 0.4 eV off on average, and up to 0.9 and 1.2; the surface energy is untested."}, "notes": ["The band edges given are the crystal's own.", "The surface stress is rough: in our test on one face of a metal, it went from 0.8 to 1.9 N/m with the mesh and the thickness.", "The cut breaks 6.3 Sr–N (2.64 Å) bonds per nm², for the two new faces together.", "The slab is bare and stoichiometric. A learned potential (PET-OMat) chose its cut and starting positions, from which r²SCAN+rVV10 relaxed it, with its middle held. A reconstruction may have been missed."], "caution": "Some of these results are doubtful; see the notes after them.", "structure": {"cell": {"a": 11.255}, "sites": [["Sr", "16e", 0.1434, 0.1434, 0.1434], ["Sr", "16e", 0.6088, 0.6088, 0.6088], ["N", "16e", 0.3766, 0.3766, 0.3766], ["S", "4a", 0, 0, 0]], "relaxed_in": "r²SCAN+rVV10", "starting_structure": "a calculated one from the Alexandria database", "slab": {"atoms": 39, "thickness_A": 16.9, "surface_cell": {"a": 7.96, "b": 7.96, "gamma": 90.0}}}, "values": {"surface_energy_J_per_m2": 0.53, "ionisation_energy_eV": 2.74, "electron_affinity_eV": 1.94, "ionisation_energy_hse06_eV": 2.73, "electron_affinity_hse06_eV": 1.66, "work_function_eV": 2.57, "gap_at_face_eV": 0.0, "tensile_surface_stress_averaged_over_directions_N_per_m": 1.0, "outer_atoms_move_out_from_slab_middle_A": {"Sr": 0.01}}, "ground_state": {"method": "r²SCAN+rVV10", "program": "dft", "energy_above_hull_meV_per_atom": 70, "magnetic_order": "none"}, "notes_on_the_results": {"notes": ["Those differ slightly, which adds to the error of any difference between the runs, and can by itself fail a check.", "The face has states of its own at the Fermi level. Moments or a larger reconstruction could open a gap and lower the energy.", "HSE06 was run on a mesh that is coarse for a slab with no gap, so its band edges are less sure.", "The remaining notes are on the crystal's structure and ground state.", "At its size, the gap in r²SCAN+rVV10 is typically 20 to 40% too narrow, by our tests, and can be under half the real one."]}, "run_times": {"this_property": ["The learned potential PET-OMat, first guess at the structure, which DFT may not use (13 atoms): 7 s on 4 vCPUs (Intel Xeon).", "The learned potential PET-OMat, screening and relaxations of candidate slabs, 3 runs (at most 128 atoms): from 86 s (1 face) to 6.0 min (7 faces) on 16 vCPUs (AMD EPYC), summing to 11 min.", "r²SCAN+rVV10 relaxation in a fixed cell, 11 runs (cell with vacuum): from 14 s (26 atoms, 9 k-points, 4 steps) to 4.4 min (52 atoms, 15 k-points, 4 steps) on 16 vCPUs, summing to 18 min.", "r²SCAN+rVV10 single point, 18 runs: from 19 s (26 atoms, 49 k-points, cell with vacuum) to 4.2 min (78 atoms, 28 k-points, cell with vacuum) on 16 vCPUs, summing to 32 min.", "r²SCAN+rVV10 single point, 3 runs: from 23 s (26 atoms, 9 k-points, cell with vacuum) to 72 s (13 atoms, 160 k-points) on 4 vCPUs (Intel Xeon), summing to 2.6 min.", "r²SCAN+rVV10 single point (39 atoms, 49 k-points, cell with vacuum): 60 s on 16 vCPUs (AMD EPYC).", "HSE06 single point with band energies (13 atoms, 4×4×4 k-mesh, bands at 2 k-points): 38 s on 16 vCPUs (AMD EPYC).", "r²SCAN+rVV10 single point with band energies (13 atoms, 4×4×4 k-mesh, bands at 1 k-point): 11 s on 4 vCPUs (Intel Xeon).", "r²SCAN+rVV10 single point with band energies (78 atoms, 28 k-points, bands at 15 k-points, cell with vacuum): 5.3 min on 16 vCPUs (AMD EPYC).", "HSE06 single point (26 atoms, 9 k-points, cell with vacuum): 7.8 min on 16 vCPUs (Intel Xeon).", "HSE06 single point, 2 runs (52 atoms, cell with vacuum): 2.2 min (6 k-points) and 3.1 min (9 k-points) on 16 vCPUs (AMD EPYC).", "Together these used 22 vCPU-hours.", "These runs were for 4 cuts of its faces together."]}}